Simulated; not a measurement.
{"material": "amorphous SiO₂/largely crystalline HfO₂ with an oxide layer of 75% Ge and 25% Zr", "family": "dipole layers between amorphous silica and largely crystalline hafnia", "design": {"dopant": "Zr", "codopant": "Ge", "share": 75}, "added_cations_1e14_per_cm2": {"Ge": 5.44, "Zr": 1.81}, "method": "Learned potentials made this structure. NEP89 quenched the two films, and PET-MAD relaxed them, and then, with every mass set to 25 u, melted the middle of the stack at 5000 K, held it at 3200 K for 4.5 ps, cooled it to 1400 K in 9 ps and then to 100 K, and relaxed it. r²SCAN at 500 eV (PAW, Γ point, dipole correction) then relaxed it for up to 12 steps, towards 0.12 eV/Å. Atoms tagged 0 stayed where the potentials put them, and those tagged 2 moved as one body. The undoped stacks' and crystalline oxides' values were calculated beforehand in the DFT code, with the same PAW files. A threshold shift is the vacuum step of a blank, which is the same stack with a layer of HfO₂, less this stack's.", "check_against_measurements": "This method missed its check: for six elements, differences between mean shifts were 0.32 V off, where 0.25 was allowed and predicting no change gives 0.44. That supports a large change's direction, and not its size. The other quantities are unchecked. No measured shift was compared for Ge. No measured shift was compared for Zr.", "limits": "There is no silicon channel, gate metal or fixed charge, and the layer was put at the interface by hand. The potentials have no explicit long-range electrostatics. PET-MAD's energies favour large dipoles more than r²SCAN's do, so it probably exaggerates differences between layers. The slab's free faces can set its gap. The melt's height is fixed by an assumed volume for each oxide, which the added thickness mostly repeats.", "note": "This is one small glass. Its step scatters from glass to glass by 0.6 to 1.2 V, depending on the layer, so only the mean of many is a prediction. A state's shares are as the DFT code divides it among the atoms, and another division would give other shares.", "zero_of_the_shifts": "The blank only adds HfO₂ to HfO₂, which should shift nothing, yet its vacuum step lies 0.26 ± 0.05 V from that of the stack with no layer, for an unknown cause. So the zero of these shifts is unsure by about that much, and those from the blank were mostly more negative than the measured ones. This layer's mean shift is negative from the blank and positive from the stack with no layer, so the calculation doesn't show which way it moves a threshold.", "threshold_shift_of_all_cells_V": {"mean": -0.076, "standard_error": 0.07, "cells": 124, "mean_from_the_stack_with_no_layer": 0.179}, "r2SCAN": {"vacuum_step_hafnia_less_silica_eV": -1.105, "slab_gap_eV": 3.751, "highest_filled_state_shares": {"O": 0.95, "Si": 0.0, "Hf": 0.05, "Zr": 0.0, "Ge": 0.0}, "lowest_empty_state_shares": {"O": 0.57, "Si": 0.02, "Hf": 0.15, "Zr": 0.04, "Ge": 0.22}, "threshold_shift_V": -0.291, "largest_force_left_eV_per_angstrom": 0.083, "dopants": {"Ge": {"effective_coordination_number": 4.21, "oxygen_bond_angstrom": 1.785, "share_of_its_oxygens_on_Si": 0.39, "share_of_its_oxygens_on_Hf": 0.48}, "Zr": {"effective_coordination_number": 4.9, "oxygen_bond_angstrom": 2.053, "share_of_its_oxygens_on_Si": 0.45, "share_of_its_oxygens_on_Hf": 0.36}}, "Si_O_Si_bridges": 40, "oxygens_on_one_Si": 16, "O_O_bonds": 0}, "structure_from_the_learned_potentials": {"cell_angstrom": [10.5, 10.5, 29.0], "elements": "O O Si O Si O O O O O Si Si O O O O O O O Si O O Si O O O O O Si O O O O Si O Si O Si O O Si O O O Si O O O Si O Si Si Si Si Si O O O O O O O O O Si Si Si Si O Si O Si O O O Hf O O O O O O O Hf Hf O O O O O Hf Hf O O O O O O Hf Hf O O Hf O Hf O O Hf Hf O Hf Hf O O Hf O Hf O O Hf O O O O O O Hf O Hf O O Hf O O O Hf O Hf Hf O O Hf Hf O O O O Zr Ge Ge O O O Zr O O O O O O O Ge Ge Ge O Ge O O", "tags": "111011001000011111000100110010101011101010011011010000000011000001111111212212121112222111212211112111111221122112221222212122221122111211222112111111111111111111111111", "positions_angstrom": [[1.126, 5.662, 12.213], [10.264, 3.971, 9.27], [2.402, 0.42, 9.451], [2.556, 7.418, 8.663], [9.879, 3.492, 10.771], [8.919, 2.178, 10.684], [2.048, 0.667, 7.836], [3.734, 3.728, 5.902], [1.61, 9.548, 9.767], [0.396, 8.59, 7.618], [4.088, 7.032, 8.313], [5.14, 9.681, 6.784], [4.251, 5.845, 7.225], [5.331, 8.917, 14.583], [5.307, 0.271, 12.64], [7.997, 4.676, 15.244], [0.368, 7.261, 10.008], [6.296, 6.439, 14.186], [7.866, 5.01, 7.513], [4.957, 4.532, 6.587], [5.914, 10.472, 7.985], [8.194, 0.049, 9.267], [1.022, 4.642, 8.476], [4.654, 8.32, 7.523], [6.326, 1.485, 10.486], [6.526, 8.912, 10.208], [7.579, 8.41, 7.814], [7.849, 2.363, 8.253], [0.429, 10.492, 14.663], [9.134, 9.117, 5.742], [9.08, 4.736, 11.424], [1.551, 3.405, 7.564], [7.004, 4.25, 9.915], [1.189, 8.236, 8.967], [9.466, 9.882, 14.935], [6.734, 4.911, 14.178], [5.144, 7.748, 12.008], [7.139, 3.821, 8.333], [2.686, 7.347, 11.196], [9.204, 5.132, 5.37], [1.46, 6.342, 10.786], [6.347, 9.361, 5.708], [3.873, 10.435, 6.111], [1.94, 5.184, 9.705], [6.668, 7.994, 11.516], [7.524, 7.031, 5.627], [4.002, 5.316, 12.027], [1.693, 1.508, 10.378], [2.306, 0.413, 6.252], [3.962, 0.308, 10.055], [7.704, 5.474, 5.965], [7.001, 9.549, 8.808], [0.225, 5.644, 5.758], [2.143, 3.384, 6.022], [7.676, 8.526, 6.189], [5.615, 3.677, 7.804], [6.231, 4.824, 5.558], [2.024, 1.841, 5.519], [4.757, 6.579, 9.712], [0.569, 3.277, 11.816], [0.423, 7.21, 5.302], [0.58, 5.734, 7.352], [1.295, 9.807, 5.587], [1.266, 4.502, 5.193], [0.193, 8.676, 6.027], [4.174, 6.739, 11.233], [7.515, 4.991, 11.26], [7.792, 1.548, 9.709], [7.301, 6.573, 11.122], [4.906, 1.087, 11.213], [3.933, 2.223, 11.817], [5.294, 0.014, 14.253], [9.172, 6.912, 21.972], [10.289, 2.752, 18.476], [7.422, 9.664, 23.745], [5.675, 8.376, 23.366], [4.125, 0.454, 20.133], [2.177, 4.392, 21.782], [5.666, 0.411, 17.92], [3.926, 1.982, 23.804], [7.206, 3.299, 19.006], [5.619, 4.114, 15.093], [0.792, 0.869, 13.395], [9.179, 3.133, 23.37], [0.424, 0.548, 22.271], [5.68, 4.384, 21.785], [0.428, 1.982, 23.799], [5.0, 2.969, 17.208], [0.354, 0.248, 20.089], [0.431, 8.495, 16.898], [9.173, 8.376, 23.364], [3.95, 1.634, 18.477], [3.92, 9.666, 23.74], [7.424, 7.224, 23.792], [2.105, 7.418, 18.681], [0.731, 5.609, 17.109], [2.54, 0.095, 18.115], [3.31, 8.229, 16.594], [7.424, 5.793, 22.266], [5.745, 9.564, 19.673], [7.418, 8.313, 20.017], [0.85, 0.854, 16.085], [9.082, 3.973, 19.584], [7.476, 0.334, 20.151], [0.245, 6.821, 18.679], [3.921, 7.226, 23.792], [3.924, 4.421, 23.738], [5.521, 4.304, 19.752], [2.73, 10.021, 16.184], [0.42, 9.667, 23.736], [3.923, 5.795, 22.266], [4.063, 6.965, 18.302], [7.499, 5.548, 20.125], [7.428, 1.98, 23.807], [3.925, 0.548, 22.278], [0.426, 4.423, 23.733], [3.68, 3.914, 15.909], [5.678, 9.634, 21.787], [2.175, 6.914, 21.968], [5.679, 3.13, 23.372], [2.177, 1.662, 21.983], [4.059, 3.046, 19.756], [5.674, 6.908, 21.975], [4.232, 5.831, 19.989], [2.172, 9.638, 21.782], [9.176, 4.387, 21.782], [2.177, 3.134, 23.368], [5.677, 1.659, 21.99], [6.902, 3.854, 16.93], [10.492, 5.387, 19.976], [9.175, 1.663, 21.986], [7.426, 0.545, 22.279], [8.674, 5.084, 17.653], [5.874, 5.465, 17.948], [9.013, 7.814, 18.107], [2.173, 8.378, 23.361], [0.236, 8.315, 20.031], [2.038, 9.331, 19.737], [0.423, 5.797, 22.26], [7.429, 4.42, 23.74], [9.168, 9.638, 21.785], [9.107, 9.651, 19.728], [7.316, 6.882, 18.606], [0.425, 7.227, 23.788], [5.784, 8.075, 18.106], [2.676, 3.729, 14.021], [8.396, 10.127, 17.482], [1.68, 7.019, 15.837], [0.653, 2.461, 16.977], [9.241, 8.865, 16.415], [3.327, 5.594, 16.771], [2.742, 6.491, 14.291], [7.481, 8.592, 12.806], [1.96, 2.047, 12.255], [7.834, 2.172, 16.692], [2.44, 2.69, 17.108], [1.55, 9.282, 14.746], [6.859, 4.404, 12.656], [10.413, 3.461, 15.744], [3.966, 8.517, 19.739], [7.819, 7.961, 15.82], [2.594, 5.259, 13.109], [6.836, 8.065, 14.363], [9.76, 5.093, 16.028], [6.617, 0.519, 15.098], [7.061, 0.649, 16.804], [10.266, 6.414, 15.012], [3.981, 0.594, 15.055]]}, "structure_after_r2SCAN": {"cell_angstrom": [10.5, 10.5, 29.0], "elements": "O O Si O Si O O O O O Si Si O O O O O O O Si O O Si O O O O O Si O O O O Si O Si O Si O O Si O O O Si O O O Si O Si Si Si Si Si O O O O O O O O O Si Si Si Si O Si O Si O O O Hf O O O O O O O Hf Hf O O O O O Hf Hf O O O O O O Hf Hf O O Hf O Hf O O Hf Hf O Hf Hf O O Hf O Hf O O Hf O O O O O O Hf O Hf O O Hf O O O Hf O Hf Hf O O Hf Hf O O O O Zr Ge Ge O O O Zr O O O O O O O Ge Ge Ge O Ge O O", "tags": "111011001000011111000100110010101011101010011011010000000011000001111111212212121112222111212211112111111221122112221222212122221122111211222112111111111111111111111111", "positions_angstrom": [[1.068, 5.688, 12.174], [10.252, 3.984, 9.259], [2.384, 0.422, 9.431], [2.556, 7.418, 8.663], [9.874, 3.501, 10.76], [8.915, 2.189, 10.68], [2.048, 0.667, 7.836], [3.734, 3.728, 5.902], [1.611, 9.546, 9.771], [0.396, 8.59, 7.618], [4.088, 7.032, 8.313], [5.14, 9.681, 6.784], [4.251, 5.845, 7.225], [5.26, 8.951, 14.496], [5.286, 0.22, 12.498], [7.95, 4.707, 15.056], [0.352, 7.27, 9.991], [6.14, 6.442, 14.178], [7.866, 5.01, 7.513], [4.957, 4.532, 6.587], [5.914, 10.472, 7.985], [8.195, 0.039, 9.285], [1.022, 4.642, 8.476], [4.654, 8.32, 7.523], [6.319, 1.513, 10.432], [6.456, 8.932, 10.184], [7.579, 8.41, 7.814], [7.849, 2.363, 8.253], [0.32, 10.488, 14.45], [9.134, 9.117, 5.742], [9.077, 4.744, 11.416], [1.551, 3.405, 7.564], [7.007, 4.264, 9.888], [1.189, 8.236, 8.967], [9.37, 9.86, 14.742], [6.648, 4.94, 14.054], [5.154, 7.674, 11.986], [7.139, 3.821, 8.333], [2.686, 7.333, 11.189], [9.204, 5.132, 5.37], [1.442, 6.357, 10.761], [6.347, 9.361, 5.708], [3.873, 10.435, 6.111], [1.937, 5.189, 9.696], [6.654, 7.988, 11.46], [7.524, 7.031, 5.627], [3.958, 5.259, 11.955], [1.669, 1.532, 10.32], [2.306, 0.413, 6.252], [3.949, 0.321, 9.988], [7.704, 5.474, 5.965], [7.001, 9.549, 8.808], [0.225, 5.644, 5.758], [2.143, 3.384, 6.022], [7.676, 8.526, 6.189], [5.615, 3.677, 7.804], [6.231, 4.824, 5.558], [2.024, 1.841, 5.519], [4.759, 6.558, 9.697], [0.589, 3.314, 11.781], [0.423, 7.21, 5.302], [0.58, 5.734, 7.352], [1.295, 9.807, 5.587], [1.266, 4.502, 5.193], [0.193, 8.676, 6.027], [4.162, 6.696, 11.208], [7.53, 5.041, 11.19], [7.8, 1.548, 9.7], [7.358, 6.62, 11.004], [4.893, 1.097, 11.127], [3.933, 2.222, 11.759], [5.241, 0.033, 14.108], [9.107, 6.953, 21.718], [10.218, 2.812, 18.219], [7.358, 9.706, 23.492], [5.61, 8.417, 23.112], [4.044, 0.468, 19.888], [2.112, 4.433, 21.529], [5.608, 0.44, 17.698], [3.862, 2.023, 23.551], [7.15, 3.335, 18.797], [5.569, 4.076, 14.93], [0.665, 0.859, 13.179], [9.114, 3.175, 23.116], [0.359, 0.589, 22.018], [5.616, 4.425, 21.532], [0.363, 2.023, 23.545], [4.947, 2.995, 17.046], [0.29, 0.292, 19.826], [0.4, 8.561, 16.721], [9.108, 8.418, 23.111], [3.871, 1.665, 18.264], [3.855, 9.708, 23.486], [7.359, 7.266, 23.539], [2.059, 7.456, 18.423], [0.656, 5.628, 16.91], [2.475, 0.117, 17.874], [3.24, 8.265, 16.36], [7.359, 5.834, 22.012], [5.683, 9.588, 19.428], [7.354, 8.346, 19.761], [0.746, 0.885, 15.852], [9.022, 4.021, 19.358], [7.421, 0.366, 19.899], [0.211, 6.859, 18.493], [3.857, 7.268, 23.538], [3.859, 4.463, 23.484], [5.442, 4.326, 19.512], [2.642, 10.04, 15.956], [0.355, 9.709, 23.483], [3.858, 5.836, 22.012], [4.019, 6.994, 18.076], [7.442, 5.592, 19.874], [7.364, 2.021, 23.553], [3.86, 0.589, 22.024], [0.361, 4.464, 23.48], [3.632, 3.933, 15.755], [5.613, 9.676, 21.534], [2.11, 6.956, 21.714], [5.614, 3.172, 23.119], [2.112, 1.704, 21.73], [3.984, 3.066, 19.551], [5.609, 6.95, 21.722], [4.172, 5.858, 19.753], [2.107, 9.679, 21.528], [9.112, 4.428, 21.529], [2.112, 3.175, 23.114], [5.613, 1.7, 21.737], [6.866, 3.872, 16.74], [10.456, 5.413, 19.76], [9.11, 1.704, 21.732], [7.361, 0.587, 22.025], [8.612, 5.107, 17.433], [5.816, 5.494, 17.714], [8.988, 7.832, 17.911], [2.108, 8.42, 23.108], [0.197, 8.354, 19.826], [1.99, 9.366, 19.493], [0.359, 5.838, 22.007], [7.364, 4.462, 23.487], [9.104, 9.679, 21.532], [9.058, 9.693, 19.483], [7.26, 6.925, 18.35], [0.36, 7.268, 23.534], [5.724, 8.117, 17.86], [2.619, 3.69, 13.904], [8.352, 10.144, 17.279], [1.628, 7.037, 15.68], [0.568, 2.499, 16.721], [9.196, 8.863, 16.23], [3.257, 5.6, 16.62], [2.731, 6.456, 14.179], [7.45, 8.565, 12.762], [1.95, 2.045, 12.194], [7.799, 2.193, 16.492], [2.361, 2.701, 16.883], [1.465, 9.3, 14.522], [6.783, 4.486, 12.531], [10.371, 3.522, 15.481], [3.909, 8.535, 19.512], [7.75, 7.941, 15.714], [2.541, 5.222, 13.012], [6.735, 8.055, 14.285], [9.697, 5.14, 15.815], [6.564, 0.559, 14.915], [7.022, 0.674, 16.613], [10.195, 6.502, 14.839], [3.899, 0.637, 14.842]]}, "run_times": ["melt and quench of 2 cells with the learned potential PET-MAD, 64 runs (168 atoms): 2,061 to 5,232 s each on 4 vCPUs (AMD EPYC, Intel Xeon).", "r²SCAN relaxation, 128 runs (168 atoms): 105 to 713 s each on 16 vCPUs (AMD EPYC, Intel Xeon).", "HSE06 single point, 3 runs (168 atoms): 410 to 518 s each on 16 vCPUs (AMD EPYC)."]}